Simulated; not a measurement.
{"formula": "Tl2Cr3Te6", "space_group": "C2/m", "property": "orbital make-up of the electronic states", "method": {"name": "r²SCAN+rVV10, with Löwdin's projections of the states", "program": "our DFT code", "known_error": "In our tests on 61 crystals, our DFT code and VASP agreed within 0.05 eV on a centre and 1 point on a share nine times in ten, but another choice of orbitals often changes a share by 10 to 60% of itself, and typically moves a centre by 0.1 eV, or by 0.3 for an early metal's d and 0.7 for a metal's p."}, "notes": ["Our DFT code projects the states on free atoms' orbitals, made orthogonal by Löwdin's method, and our own script averages over energy, so counts and shares are approximate.", "A shell's centre is the mean energy of the middle 80% of its filled states, over all its element's atoms, and its marks are the means around their 10% and 90% points. Its count includes its share of the bonds, so a formally empty shell has one too.", "Energies are from the Fermi level, and states are counted down to −17 eV. A shell may have gaps between its marks, so its centre is a mean and needn't be a level. Weight in a distant band can pull a mark far out, and the centre too.", "Densities of states are of both spins, and are converged to about 5%, except beside narrow peaks and in dips. Those at the Fermi level are averaged over about 0.1 eV, so beside a steep edge they take in its tail.", "The rest of the states lies in shells that aren't named, such as most elements' outer s, or in no orbital, as between the atoms. Most metals' empty p shells aren't projected on, so their neighbours' counts and shares take in part of that weight.", "These states are calculated without spin–orbit coupling, which would split Te 5p and Tl 6p.", "The remaining notes are on the crystal's structure and ground state.", "r²SCAN+rVV10 can give a metal moments that are too large, or that the real one lacks, and can choose the wrong order."], "caution": "The crystal's structure or ground state is in some doubt; see the notes after the results.", "values": {"filled_shells": {"Tl 6s": {"electrons_per_atom": 1.8, "centre_eV": -5.3, "lower_mark_eV": -7.0, "upper_mark_eV": -1.6}, "Tl 6p": {"electrons_per_atom": 1.1, "centre_eV": null, "lower_mark_eV": null, "upper_mark_eV": -1.3}, "Cr 3d": {"electrons_per_atom": 4.9, "centre_eV": -2.11, "lower_mark_eV": -4.0, "upper_mark_eV": -1.1}, "Te 5s": {"electrons_per_atom": 1.8, "centre_eV": -11.09, "lower_mark_eV": -12.1, "upper_mark_eV": -8.6}, "Te 5p": {"electrons_per_atom": 4.4, "centre_eV": -2.6, "lower_mark_eV": -4.8, "upper_mark_eV": -0.8}}, "states_at_the_fermi_level_per_eV_per_atom": 0.28, "mean_states_per_eV_per_atom_in_ranges_from_the_fermi_level": {"−1.5 to 0 eV": 0.61, "−0.3 to 0 eV": 0.3, "0 to 0.3 eV": 0.24, "0 to 1.5 eV": 0.27}, "shares_at_the_fermi_level_percent": {"Te 5p": 75, "Cr 3d": 13, "Tl 6s": 6, "Tl 6p": 2, "Te 5s": 1, "the rest": 3}, "states_at_the_fermi_level_per_eV_per_atom_of_its_element": {"Tl 6s": 0.096, "Tl 6p": 0.036, "Cr 3d": 0.13, "Te 5s": 0.005, "Te 5p": 0.38}}, "structure": {"cell": {"a": 6.92, "b": 12.016, "c": 8.123, "beta": 106.89}, "sites": [["Tl", "4g", 0, 0.1644, 0], ["Cr", "2c", 0, 0, 0.5], ["Cr", "4h", 0, 0.3295, 0.5], ["Te", "4i", 0.2711, 0, 0.3116], ["Te", "8j", 0.2329, 0.1657, 0.6919]], "relaxed_in": "r²SCAN+rVV10", "starting_structure": "a calculated one from the Alexandria database"}, "ground_state": {"method": "r²SCAN+rVV10", "program": "our DFT code", "energy_above_hull_meV_per_atom": 9, "magnetic_order": "ferromagnetic", "kind_of_order_is_decided_in_this_method": false}, "notes_on_the_results": {"notes": ["Part of Tl 6p lies far down, among the s bands, which pull its lower mark down to −11.4 eV, and can pull its centre too, which comes out at −4.75 eV, so neither is given as a value.", "Within 1.5 eV of the Fermi level the density of states, per eV and atom and averaged over about 0.1 eV, is highest (1.39) at the lower end of that range. Within 1.5 eV of the Fermi level it is lowest (0.067) at +0.45 eV.", "The remaining notes are on the crystal's structure and ground state.", "The magnetic order is undecided, since the lowest states are too close to rank with confidence."]}, "run_times": {"this_property": ["Our DFT code, r²SCAN+rVV10 single point with density of states (11 atoms, 180 k-points, 1,296-point k-mesh for the density of states, spin-polarised): 2.0 min on 16 vCPUs (AMD EPYC)."]}}